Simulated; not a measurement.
{"formula": "BaZn2Sn2O7", "space_group": "I4/mmm", "property": "relaxed structure and formation energy", "method": {"name": "r²SCAN", "program": "dft", "known_error": "On oxides and halides in our tests, it missed measured formation enthalpies by 0.07 eV per atom and volumes by 1% on average. Its competing phases and elements may have used any of our builds. Put on one zero, their energies agreed within 0.13 meV per atom in nine of ten, but about one magnetic run in fifty ended in another state."}, "notes": ["A learned potential took the relaxation's first steps, and DFT finished it. No distortion of lower symmetry was looked for, except any that an order of spins or orbitals brings, so the crystal may be unstable against one.", "The values with spin–orbit coupling rest on a further run, with no atom moved. All the others leave it out.", "The hull is built from a list of measured and predicted phases of these elements, in the same method. Most of those were relaxed by a learned potential and then loosely by DFT, which in a few left the potential's cell as it was.", "A label such as O1 counts that element's sites, in the structure's order.", "The formation energy is relative to bcc Ba, hcp Zn, grey Sn and O₂ molecules.", "Our list of phases has no other structure of this formula, so none was compared.", "The gap of an oxide of Zn, Cd, In or tetravalent Sn in r²SCAN is often half the real one."], "structure": {"cell": {"a": 4.156, "c": 17.29}, "sites": [["Ba", "2a", 0, 0, 0], ["Zn", "4d", 0, 0.5, 0.25], ["Sn", "4e", 0, 0, 0.3831], ["O", "2b", 0, 0, 0.5], ["O", "4e", 0, 0, 0.2649], ["O", "8g", 0, 0.5, 0.1212]], "relaxed_in": "r²SCAN", "before_relaxation": {"source": "a calculated one from the Alexandria database", "space_group": "I4/mmm", "cell": {"a": 4.223, "c": 17.517}, "sites": [["Ba", "2a", 0, 0, 0], ["Zn", "4d", 0, 0.5, 0.25], ["Sn", "4e", 0, 0, 0.3832], ["O", "2b", 0, 0, 0.5], ["O", "4e", 0, 0, 0.2653], ["O", "8g", 0, 0.5, 0.1211]]}}, "values": {"formation_energy_eV_per_atom": -1.964, "energy_above_hull_meV_per_atom": 75, "cohesive_energy_eV_per_atom": 4.58, "band_gap_eV": 1.83, "gap_is_direct": false, "least_direct_gap_eV": 2.57, "density_g_per_cm3": 6.87, "volume_Å3_per_atom": 12.44, "magnetic_order": "none", "formation_energy_with_spin_orbit_eV_per_atom": -1.96, "band_gap_with_spin_orbit_eV": 1.83, "least_direct_gap_with_spin_orbit_eV": 2.56, "dimensions_of_bonding": 3, "is_polar": false, "nearest_neighbours_Å": {"Sn–O": 2.02, "Zn–O": 2.09, "Ba–O": 2.94}, "neighbours": {"Ba": "12 O (4 at 2.94 and 8 at 2.95 Å) [BaO₁₂ cuboctahedron]", "Zn": "6 O (4 at 2.09 and 2 at 2.23 Å) [ZnO₆ octahedron, angles 83 to 97°]", "Sn": "6 O (1 at 2.02, 1 at 2.04 and 4 at 2.08 Å) [SnO₆ octahedron]", "O1": "2 Sn at 2.02 Å (180° apart) and 4 Ba at 2.94 Å", "O2": "1 Sn at 2.04 Å and 4 Zn at 2.09 Å", "O3": "2 Sn at 2.08 Å, 1 Zn at 2.23 Å and 2 Ba at 2.95 Å"}, "shortest_distances_of_other_pairs_Å": {"Zn–Zn": 2.94, "Zn–Sn": 3.1, "Ba–Sn": 3.57}, "lowest_mixture_of_other_formulas": [{"formula": "BaSnO3", "space_group": "Pm-3m", "share_of_atoms": 0.417, "formation_energy_eV_per_atom": -2.463, "structure_is_from": "the Materials Project"}, {"formula": "ZnO", "space_group": "P6_3mc", "share_of_atoms": 0.333, "formation_energy_eV_per_atom": -1.636, "structure_is_from": "the Materials Project"}, {"formula": "SnO2", "space_group": "P4_2/mnm", "share_of_atoms": 0.25, "formation_energy_eV_per_atom": -1.869, "structure_is_from": "the Materials Project"}], "energy_above_that_mixture_meV_per_atom": 75}, "notes_on_the_results": {"notes": ["Through its 12 O, Ba shares faces with 4 Ba and 8 Sn, and corners with 4 Ba and 8 Zn. Through its 6 O, Zn shares edges with 4 Zn and 4 Sn, and corners with 4 Ba and 4 Zn (Zn–O–Zn 166°). Through its 6 O, Sn shares faces with 4 Ba, edges with 4 Zn, and corners with 5 Sn (Sn–O–Sn 176 to 180°).", "No moments survive from a start with parallel spins.", "The band gap is indirect, from the zone-boundary point k = (0.5, 0.5, 0) to Γ. The least direct gap lies at Γ. Here k is in the reciprocal axes of the conventional cell."]}, "run_times": {"relaxation_and_ground_state": ["The learned potential PET-MAD, first guess at the structure, which DFT may not use (12 atoms): 15 s on 4 vCPUs (AMD EPYC).", "r²SCAN single point, 3 runs (12 atoms): from 7 s (75 k-points) to 11 s (64 k-points, spin-polarised) on 4 vCPUs (AMD EPYC), summing to 28 s.", "r²SCAN relaxation (12 atoms, 64 k-points, 6 steps): 11 s on 4 vCPUs (AMD EPYC).", "r²SCAN single point with band energies, 2 runs (12 atoms, 64 k-points): 8 s (bands at 7 k-points) and 17 s (bands at 55 k-points) on 4 vCPUs (AMD EPYC).", "r²SCAN+SOC single point with band energies (12 atoms, 75 k-points, bands at 8 k-points): 19 s on 4 vCPUs (AMD EPYC).", "Together these used 6.5 vCPU-minutes."]}}